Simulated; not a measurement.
{"formula": "SrSiO3", "space_group": "Pm-3m", "property": "doping limits", "method": {"name": "r²SCAN supercells of the charged native defects, at one k-point, corrected for their size, and set against HSE06's band edges", "program": "VASP 6.6.1, with our DFT code for the band edges and the permittivity, and pydefect 0.10.1 for the correction", "known_error": "Where two crystals' limits differed by 0.75 eV or more, the one with the lower value had reached the higher measured carrier density in 26 of 26 p-type pairs, mostly against three oxides, and 36 of 47 n-type ones, and in wide gaps the limits can be too hopeful by 0.7 eV or more."}, "notes": ["The limits are from vacancies of Sr, Si and O; interstitial Sr, Si and O; the antisites O on Sr, O on Si, Sr on O, Si on O and Si on Sr. Net charges are in brackets, with any spin. With its electrons paired, each is taken at its usual charges, or, if it has none, at growing charges of both signs, up to one that is too great for it, and beyond 4 only as far as its ions' full charges lead. Unpaired electrons are tried where one of those states has a level for them. A listed state needn't be the defect's stable one anywhere in the gap, and at a high charge may include carriers that the host traps beside it. The supercell has 80 atoms, and its images lie 10.3 Å apart. There, at one mean-value k-point, away from Γ, VASP relaxed 65 defect structures with PBEsol, and then, with r²SCAN, each defect's best at each charge that it held. A relaxation stops, often at its first step in the second functional, once it is predicted to gain under 4 meV more in the first or 8 meV in the second, and that gain is counted. One that runs out of steps may have up to 50 meV left. The size correction (after Kumagai and Oba) uses a static permittivity of 21.", "A limit is the Fermi level at which the first of these native defects costs nothing, and says nothing of whether a dopant dissolves or is shallow.", "The remaining notes are on the crystal's structure and ground state.", "The gap in r²SCAN is typically 20 to 30% too narrow, by our tests."], "caution": "Some of these results are doubtful; see the notes after them.", "values": {"host_band_gap_eV": 4.71, "p_type_limit_above_valence_band_eV": 0.86, "n_type_limit_below_conduction_band_eV": 0.51, "growth_for_these_limits": "the best for each doping"}, "structure": {"cell": {"a": 3.658}, "sites": [["Sr", "1a", 0, 0, 0], ["Si", "1b", 0.5, 0.5, 0.5], ["O", "3c", 0, 0.5, 0.5]], "relaxed_in": "r²SCAN", "starting_structure": "a calculated one from the Materials Project"}, "ground_state": {"method": "r²SCAN", "program": "our DFT code", "energy_above_hull_meV_per_atom": 278, "magnetic_order": "none"}, "notes_on_the_results": {"notes": ["Aligned by the mean electrostatic potential, HSE06's valence-band top lies 0.89 eV below r²SCAN's, and its conduction-band bottom 0.08 eV above r²SCAN's, whose gap is 3.74 eV with the supercell's settings. The chemical potentials are bounded by the crystal's competing phases, calculated in our DFT code with r²SCAN at 0 K, and by O₂ at 1000 K and 1 bar, with free energies from CODATA and the NIST-JANAF tables. Any lower form of its own formula is ignored. These energies put the crystal 222 meV per atom above its competing phases of other formulas, so it is taken as level with them, which narrows the chemical potentials' range or fixes them. No growth is in equilibrium with so unstable a crystal. Its own atoms' chemical potentials are on average 0.22 eV higher than those that are used, and one element's may be many times that, which could shift a limit either way.", "p-type limit: 0.86 eV, counted from the valence-band top into the gap. With the Fermi level there, the O vacancy (2+) costs nothing. This is with chemical potentials, counted from the elements at 0 K, of −5.91 eV for Sr, −6.86 eV for Si and −1.10 eV for O, in equilibrium with O₂ gas at 1000 K and 1 bar, solid SiO₂ from the Materials Project and solid Sr₂SiO₄ from the Materials Project.", "In that growth, with the Fermi level at the valence-band top, the formation energies, in the order in which the donors would pin it, are −1.73 eV for the O vacancy (2+), 1.58 eV for Si on O (6+), 3.65 eV for interstitial Si (4+), 4.68 eV for Si on O (5+, spin 1/2), 1.94 eV for Si on Sr (2+), 4.95 eV for Sr on O (4+), 6.35 eV for Si on O (4+), 1.60 eV for the O vacancy (+, spin 1/2), 9.10 eV for Sr on O (3+, spin 1/2), 9.97 eV for Si on O (3+, spin 1/2), 8.06 eV for O on Si (2+), 4.61 eV for Si on Sr (+, spin 1/2), 10.77 eV for interstitial Sr (2+), 12.45 eV for Sr on O (2+), 12.77 eV for Si on O (2+), 6.57 eV for O on Si (+, spin 1/2), 15.43 eV for interstitial Sr (+, spin 1/2) and 15.86 eV for Si on O (+, spin 1/2). Where a defect costs more at a greater charge, by these energies it never takes that charge with the Fermi level in the gap. Around the O vacancy (2+), its 2 nearest Si (at first 1.83 Å away) move about 0.3 Å outwards.", "n-type limit: 0.51 eV, counted from the conduction-band bottom into the gap. With the Fermi level there, the Sr vacancy (2−) costs nothing. This is with chemical potentials, counted from the elements at 0 K, of −2.47 eV for Sr, 0.00 eV for Si and −4.53 eV for O, in equilibrium with elemental Si, solid SiO₂ from the Materials Project and solid Sr₂SiO₄ from the Materials Project.", "In that growth, with the Fermi level at the conduction-band bottom, the formation energies, in the order in which the acceptors would pin it, are −1.02 eV for the Sr vacancy (2−), −1.47 eV for the Si vacancy (4−), 1.36 eV for the Si vacancy (3−, spin 1/2), 7.42 eV for O on Si (4−), 12.89 eV for O on Si (6−), 8.62 eV for O on Si (3−, spin 1/2), 7.05 eV for interstitial O (2−), 7.71 eV for O on Sr (2−), 10.34 eV for Si on O (2−), 11.40 eV for O on Si (2−, spin 1), 7.84 eV for interstitial O (−, spin 1/2), 9.30 eV for Si on O (−, spin 1/2), 9.35 eV for O on Sr (−, spin 1/2) and 14.59 eV for O on Si (−, spin 1/2). Where a defect costs more at a greater charge, by these energies it never takes that charge with the Fermi level in the gap. Around the Sr vacancy (2−), its 12 nearest O (at first 2.59 Å away) move by under 0.05 Å on average.", "HSE06 often falls short in a gap this wide. DD-RSH-CAM, a hybrid whose exact exchange follows the crystal's screening in r²SCAN, puts the band edges 6.1 eV apart, by our DFT code and without spin–orbit coupling. In oxides that is often 0.5 eV or more too wide. With its edges in place of HSE06's, the same defects would give a p-type limit of 1.92 eV and an n-type limit of 0.88 eV. In our tests on four oxides and nitrides, published n-type limits lay within about 0.2 eV of DD-RSH-CAM's, and three p-type ones between the two hybrids'.", "O on Sr (2+), O on Sr (+), O on Si (4+) and O on Si (3+) are left out, since each doesn't hold that charge here, and takes electrons from the valence band or from distant atoms. O on Sr (4−), O on Sr (3−), O on Si (5−), Sr on O (2−), Sr on O (−), Si on O (4−) and Si on O (3−) are left out, since each doesn't hold that charge here, and gives electrons to the conduction band or to distant atoms. Whether a defect holds a charge was tested only in PBEsol or r²SCAN, so a state that is left out might be held with the Fermi level between r²SCAN's band edge and HSE06's. The p-type limit lies beyond r²SCAN's own band edge, so such a state could pin the Fermi level sooner. One of the runs for O on Sr (4−) gave no usable energy, so a cheaper form may have been missed. A hole or an electron in a wide orbital that is made of a band's own states is taken to move with that band's edge from r²SCAN to HSE06. The formation energies above include that change, which is 1.79 eV for O on Si (2+).", "The remaining notes are on the crystal's structure and ground state.", "The crystal lies 278 meV per atom above another structure of this formula, a measured one (COD 2006166) in space group C2/c."]}, "run_times": {"this_property": ["Our DFT code, r²SCAN single point (5 atoms, 256 k-points): 5 s on 4 vCPUs (Intel Xeon Platinum 8259CL).", "Our DFT code, HSE06 single point with band energies (5 atoms, 5×5×5 k-mesh, bands at 1 k-point): 6 s on 16 vCPUs (AMD EPYC).", "Our DFT code, r²SCAN single point with band energies (5 atoms, 500 k-points, bands at 4 k-points): 5 s on 4 vCPUs (AMD EPYC).", "Our DFT code, r²SCAN DFPT Γ-point phonons, permittivity and Born charges with their ground state (5 atoms, 256 k-points, further k-points of its own for the field's response): 11 s on 4 vCPUs (AMD EPYC).", "pydefect, finite-size charge corrections, 99 runs: 1 to 3 s each on 4 vCPUs, summing to 3.4 min.", "Our DFT code, r²SCAN DFPT permittivity and Born charges with their ground state (5 atoms, 256 k-points, further k-points of its own for the field's response): 7 s on 4 vCPUs (Intel Xeon Platinum 8259CL).", "Our DFT code, RPA@r²SCAN dielectric matrix at one q-point with its ground state (5 atoms, 3×3×3 k-mesh, 439 empty bands, 150 eV screening cutoff): 4 s on 4 vCPUs (AMD EPYC).", "Our DFT code, DD-RSH-CAM single point (5 atoms, 5×5×5 k-mesh): 7 s on 16 vCPUs (AMD EPYC).", "Our DFT code, DD-RSH-CAM's screened stand-in single point with band energies (5 atoms, 5×5×5 k-mesh, bands at 1 k-point): 9 s on 16 vCPUs (AMD EPYC).", "Its runs, timed or not, include those on the perfect crystal, and any on an element, but not those behind its hull of competing phases."]}}